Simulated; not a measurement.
{"formula": "Mn2AlC", "space_group": "R3m", "property": "Bader charges", "method": {"name": "r²SCAN, with Bader's analysis of the density", "program": "our DFT code", "known_error": "In our tests on over 100 crystals, our DFT code's and VASP's mean charges of an element differed by 0.01 e in the median, and by about 0.3 e at most, in perchlorates, where our DFT code's match a calculation with all the electrons."}, "notes": ["Sites are numbered by element in the order of the structure's list, and are given only where an element's atoms differ by 0.05 e or more.", "A Bader charge is not an oxidation state: in a salt it's usually smaller, and in an alloy it also counts how the atoms share the space.", "Our own script averages the atoms' charges, and gives any maximum of the density on a bond between two like atoms of a non-metal or metalloid to those atoms.", "Electrons between the atoms, as in an electride, count as an atom's unless the density has a maximum there.", "The remaining notes are on the crystal's structure and ground state.", "r²SCAN can give a metal moments that are too large, or that the real one lacks, and can choose the wrong order."], "caution": "The crystal's structure or ground state is in some doubt; see the notes after the results.", "structure": {"cell": {"a": 2.849, "c": 19.227}, "sites": [["Mn", "3a", 0, 0, 0], ["Mn", "3a", 0, 0, 0.2199], ["Al", "3a", 0, 0, 0.4435], ["C", "3a", 0, 0, 0.6103]], "relaxed_in": "r²SCAN", "starting_structure": "a calculated one from the Alexandria database"}, "values": {"mean_charges_e": {"Mn": 0.47, "Al": 0.41, "C": -1.35}, "charges_of_unlike_sites_e": {"Mn1": 0.51, "Mn2": 0.43}, "mean_basin_volumes_Å3": {"Mn": 11.3, "Al": 13.3, "C": 9.1}}, "ground_state": {"method": "r²SCAN", "program": "our DFT code", "energy_above_hull_meV_per_atom": 24, "magnetic_order": "antiferromagnetic"}, "notes_on_the_results": {"notes": ["The remaining notes are on the crystal's structure and ground state.", "The crystal lies 24 meV per atom above another structure of this formula, one built by analogy with a form of Cr₂AlC, in space group P6_3/mmc."]}, "run_times": {"this_property": ["Our DFT code, r²SCAN single point with Bader charges (8 atoms, 2,888 k-points, spin-polarised): 47 s on 16 vCPUs (AMD EPYC)."]}}